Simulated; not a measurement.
{"formula": "Be2Te7Cl6", "space_group": "Pnnm", "property": "relaxed structure and formation energy", "method": {"name": "r²SCAN+rVV10", "program": "dft", "known_error": "On crystals of molecules or chains in our tests, it missed measured formation enthalpies by 0.07 eV per atom and volumes by 3% on average. Its competing phases and elements may have used any of our builds. Put on one zero, their energies agreed within 0.13 meV per atom in nine of ten, but about one magnetic run in fifty ended in another state."}, "notes": ["A learned potential took the relaxation's first steps, and DFT finished it. No distortion of lower symmetry was looked for, except any that an order of spins or orbitals brings, so the crystal may be unstable against one.", "The values with spin–orbit coupling rest on a further run, with no atom moved. All the others leave it out.", "The hull is built from a list of measured and predicted phases of these elements, in the same method. Most of those were relaxed by a learned potential and then loosely by DFT, which in a few left the potential's cell as it was.", "A label such as Te1 counts that element's sites, in the structure's order.", "The formation energy is relative to hcp Be, trigonal Te and Cl₂ molecules.", "Our list of phases has no other structure of this formula, so none was compared.", "The gap in r²SCAN+rVV10 is typically 20 to 30% too narrow, by our tests.", "With spin–orbit coupling a gap in r²SCAN+rVV10 is usually too narrow, so it needn't be nearer the real one than the gap without."], "caution": "Some of these results are doubtful; see the notes after them.", "structure": {"cell": {"a": 5.427, "b": 9.772, "c": 16.58}, "sites": [["Be", "4e", 0, 0, 0.0803], ["Te", "2c", 0, 0.5, 0], ["Te", "4f", 0, 0.5, 0.2408], ["Te", "8h", 0.1689, 0.1105, 0.3699], ["Cl", "4g", 0.2437, 0.9136, 0], ["Cl", "8h", 0.143, 0.1508, 0.1453]], "relaxed_in": "r²SCAN+rVV10", "before_relaxation": {"source": "a measured one from the Crystallography Open Database", "space_group": "Pnnm", "cell": {"a": 5.416, "b": 9.748, "c": 16.644}, "sites": [["Be", "4e", 0, 0, 0.0805], ["Te", "2c", 0, 0.5, 0], ["Te", "4f", 0, 0.5, 0.238], ["Te", "8h", 0.1673, 0.1104, 0.3711], ["Cl", "4g", 0.2429, 0.9139, 0], ["Cl", "8h", 0.1413, 0.1507, 0.1456]]}}, "values": {"formation_energy_eV_per_atom": -0.826, "energy_above_hull_meV_per_atom": 0, "cohesive_energy_eV_per_atom": 3.04, "band_gap_eV": 1.35, "gap_is_direct": false, "least_direct_gap_eV": 1.67, "density_g_per_cm3": 4.24, "volume_Å3_per_atom": 29.31, "magnetic_order": "none", "formation_energy_with_spin_orbit_eV_per_atom": -0.826, "band_gap_with_spin_orbit_eV": 1.19, "least_direct_gap_with_spin_orbit_eV": 1.55, "dimensions_of_bonding": 1, "is_polar": false, "nearest_neighbours_Å": {"Be–Cl": 1.98, "Te–Te": 2.79}, "neighbours": {"Be": "4 Cl (2 at 1.98 and 2 at 2.06 Å) [BeCl₄ tetrahedron, angles 99 to 114°]", "Te1": "4 Te at 3.01 Å", "Te2": "2 Te at 2.79 Å (98° apart) and 2 Cl at 3.08 Å", "Te3": "3 Te (1 at 2.79, 1 at 2.83 and 1 at 3.01 Å)", "Cl1": "2 Be at 2.06 Å (81° apart)", "Cl2": "1 Be at 1.98 Å and 1 Te at 3.08 Å"}, "shortest_distances_of_other_pairs_Å": {"Be–Be": 2.66}, "lowest_mixture_of_other_formulas": [{"formula": "BeCl2", "space_group": "I4_1/acd", "share_of_atoms": 0.4, "formation_energy_eV_per_atom": -1.707, "structure_is_from": "the Materials Project"}, {"formula": "Te3Cl2", "space_group": "P2_1/c", "share_of_atoms": 0.333, "formation_energy_eV_per_atom": -0.421, "structure_is_from": "the Materials Project"}, {"formula": "Te", "share_of_atoms": 0.267}], "energy_above_that_mixture_meV_per_atom": -3}, "measured": ["Measured at an unlisted temperature: a = 5.416 Å, b = 9.748 Å and c = 16.644 Å (Beck et al., Zeitschrift für anorganische und allgemeine Chemie 628, 2542, 2002; COD 1535004). The relaxed volume is 0.1% larger. In the measured cell, the relaxed fractional coordinates put every atom within 0.05 Å of its measured place.", "Measured: volume 29.29 Å³/atom (diffraction)."], "notes_on_the_results": {"notes": ["Through its 4 Cl, Be shares an edge with 1 Be. That count leaves out Te.", "The strongest bonds, judged by their lengths, form chains and separate Be₂Cl₆ groups, and the shortest contact between those is Te–Cl at 3.08 Å.", "The relaxed crystal is itself among the listed phases, one from the Materials Project, and the Materials Project or the COD lists a sample in its space group.", "No moments survive from a start with parallel spins.", "The band gap is indirect, from a point near k = (0.46, 0, 0) to Γ. The least direct gap lies at a point near k = (0.43, 0, 0). Here k is in the reciprocal axes of the conventional cell.", "Its band edges weren't searched for again with spin–orbit coupling, so its gap with that may be too wide."]}, "run_times": {"relaxation_and_ground_state": ["r²SCAN+rVV10 single point (30 atoms, 12 k-points, spin-polarised): 17 s on 16 vCPUs (AMD EPYC).", "r²SCAN+rVV10 single point (30 atoms, 8 k-points): 19 s on 4 vCPUs (AMD EPYC).", "r²SCAN+rVV10 relaxation, 2 runs (30 atoms): 19 s (48 k-points, 2 steps) and 22 s (12 k-points, 9 steps) on 16 vCPUs (AMD EPYC).", "r²SCAN+rVV10 single point with band energies, 4 runs (30 atoms, 12 k-points): from 9 s (bands at 15 k-points) to 25 s (bands at 36 k-points) on 16 vCPUs (AMD EPYC), summing to 79 s.", "r²SCAN+rVV10+SOC single point with band energies (30 atoms, 8 k-points, bands at 16 k-points): 37 s on 16 vCPUs (AMD EPYC).", "Together these used 48 vCPU-minutes."]}}